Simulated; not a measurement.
{"material": "amorphous Sc₀.₈Ba₀.₂O₁.₄ on InSb", "family": "amorphous insulators on silicon, germanium and other cubic channels", "design": {"channel": "InSb", "host": "Sc", "guest": "Ba", "share": 0.2, "nitrogen": 0}, "what": "one cell of amorphous Sc₀.₈Ba₀.₂O₁.₄", "formula": "Ba9Sc36O63", "method": "Quenched from the melt with the learned potential PET-MAD, which also gave the vibrations, and relaxed with its cell in r²SCAN (our DFT code). The gap with vibrations is from one snapshot, so its difference from the gap at rest is noisy. A gap is at Γ. It passes over one filled level for every 20 anions, and up to as many empty ones that are spread over fewer than ten atoms. Our DFT code is version 0.2.0, and VASP is version 6.6.1, in our patched build r10. PET-MAD gives forces in two ways, as the gradient of its energy and by a quicker direct prediction, which needn't agree with it. This cell was quenched with the gradient, and the glasses in the method's own check against measurements with the direct forces. The optical permittivity is from r²SCAN in VASP.", "check_against_measurements": {"summary": "This method failed its check, against internal photoemission from one group on 12 channels and photoemission from seven groups on silicon. Between channels, a change in the insulator's conduction edge over the channel's valence edge was 0.68 eV off (root mean square), where 0.5 was allowed and predicting no change gives 0.70. A change of insulator was 0.69 eV off for electrons, against 0.64, and 0.87 for holes, against 0.92. Without silica, both were about twice as far off as predicting no change. Against internal photoemission, the conduction edges of insulators other than silica lay 0.5 eV too low on silicon, on average, and 0.5 eV too high on germanium. Barriers for holes were 0.7 eV too high on average, and Al₂O₃'s and HfO₂'s on silicon 0.9 to 2.3 eV too high. Nine of the alloy channels weren't compared, SiGe among them. The channel's gap, which the barrier for electrons subtracts, is unchecked, as are the density, the permittivity and the bonds.", "properties": {}}, "caveats": ["By our own rule, a cell is partly crystallised if its cations' strongest Bragg peak is over half a perfect crystal's. Glassy ones have 0.15 to 0.4 of it, and some lie between.", "The hybrid's gaps of these glasses can miss those of real films by about 2 eV either way. Silica's is 9.9 eV against a measured 8.9 (Afanas'ev and Stesmans, 2000)."], "quench_ps": 13.8, "partly_crystallised": false, "density_g_cm3": 3.956, "optical_permittivity_zz": 3.788, "gap_ev": {"r2scan": 4.192, "hse06": 5.213, "dielectric_dependent_pbe0": 6.079, "dielectric_dependent_pbe0_with_vibrations": 5.917}, "cations": {"Ba": {"anions_around": 6.444, "median_bond_angstrom": 2.789}, "Sc": {"anions_around": 5.278, "median_bond_angstrom": 2.066}}, "largest_force_left_ev_angstrom": 0.034, "structure_from_learned_potential": {"lattice_angstrom": [[11.778, 0.0, 0.0], [0.0, 11.778, 0.0], [0.0, 0.0, 11.778]], "sites_fractional": [["Sc", 0.2778, 0.3832, 0.6757], ["O", 0.1924, 0.4974, 0.1551], ["O", 0.8778, 0.0806, 0.7232], ["Sc", 0.0503, 0.134, 0.0667], ["Sc", 0.5613, 0.6856, 0.0596], ["Sc", 0.0334, 0.4986, 0.0648], ["O", 0.1718, 0.2541, 0.0644], ["Sc", 0.6089, 0.5814, 0.3767], ["Sc", 0.5557, 0.4336, 0.1385], ["O", 0.424, 0.984, 0.3036], ["Ba", 0.9265, 0.6585, 0.8234], ["O", 0.5841, 0.6128, 0.2117], ["Sc", 0.2547, 0.0123, 0.2265], ["Sc", 0.1103, 0.8123, 0.4298], ["Sc", 0.116, 0.603, 0.5737], ["Sc", 0.4249, 0.3908, 0.4194], ["Sc", 0.9678, 0.3893, 0.5794], ["Sc", 0.8667, 0.4349, 0.3527], ["Sc", 0.6765, 0.2591, 0.3828], ["O", 0.2786, 0.9646, 0.0655], ["O", 0.1342, 0.4396, 0.6086], ["O", 0.0466, 0.1896, 0.8704], ["O", 0.7642, 0.9967, 0.9825], ["Sc", 0.2091, 0.969, 0.8998], ["O", 0.2681, 0.3935, 0.3453], ["O", 0.6416, 0.2759, 0.7155], ["Ba", 0.3215, 0.604, 0.8935], ["O", 0.1765, 0.7957, 0.8721], ["O", 0.9496, 0.5614, 0.5656], ["O", 0.2545, 0.6358, 0.6789], ["O", 0.0499, 0.9871, 0.9799], ["O", 0.0215, 0.3848, 0.4077], ["O", 0.7517, 0.6229, 0.6871], ["O", 0.32, 0.9226, 0.7537], ["Sc", 0.7972, 0.3146, 0.0949], ["O", 0.51, 0.9329, 0.9041], ["O", 0.0859, 0.4219, 0.9097], ["O", 0.6135, 0.8578, 0.1002], ["O", 0.2832, 0.1223, 0.8718], ["Sc", 0.3549, 0.9264, 0.4569], ["O", 0.438, 0.3172, 0.1577], ["Sc", 0.4884, 0.9353, 0.7317], ["O", 0.0033, 0.8057, 0.2869], ["Sc", 0.0386, 0.1478, 0.705], ["Sc", 0.3945, 0.6833, 0.5809], ["Sc", 0.2873, 0.0843, 0.6901], ["O", 0.9685, 0.5059, 0.2265], ["Sc", 0.8156, 0.6594, 0.5292], ["O", 0.5079, 0.5311, 0.0077], ["Ba", 0.6644, 0.9419, 0.4416], ["O", 0.4177, 0.3564, 0.5863], ["O", 0.4019, 0.7486, 0.0707], ["Ba", 0.6459, 0.478, 0.8236], ["O", 0.5208, 0.0738, 0.1017], ["O", 0.6491, 0.8807, 0.74], ["Sc", 0.6301, 0.7337, 0.6607], ["O", 0.4987, 0.2306, 0.4172], ["O", 0.463, 0.1001, 0.6971], ["O", 0.4914, 0.6557, 0.7174], ["O", 0.1974, 0.2324, 0.6878], ["O", 0.2941, 0.1711, 0.257], ["O", 0.7972, 0.3503, 0.4955], ["Sc", 0.2008, 0.2752, 0.8936], ["O", 0.6908, 0.7028, 0.9441], ["O", 0.2629, 0.7989, 0.5312], ["O", 0.2873, 0.0586, 0.5223], ["O", 0.6507, 0.1257, 0.2758], ["O", 0.7846, 0.585, 0.3712], ["Sc", 0.4757, 0.1457, 0.2568], ["Sc", 0.9473, 0.3297, 0.8879], ["Sc", 0.1165, 0.491, 0.3179], ["Sc", 0.2752, 0.3273, 0.1812], ["O", 0.0502, 0.7678, 0.6167], ["O", 0.3238, 0.3806, 0.8367], ["Ba", 0.8316, 0.7014, 0.1845], ["Sc", 0.6767, 0.8681, 0.9087], ["O", 0.0743, 0.0549, 0.2216], ["Ba", 0.1204, 0.8003, 0.0949], ["O", 0.1144, 0.9928, 0.7167], ["Ba", 0.3365, 0.6633, 0.2648], ["O", 0.2318, 0.8699, 0.3216], ["O", 0.1442, 0.6332, 0.4069], ["O", 0.5797, 0.4165, 0.336], ["Ba", 0.14, 0.1945, 0.4301], ["Sc", 0.7915, 0.2253, 0.6353], ["O", 0.0136, 0.9572, 0.4678], ["Sc", 0.1937, 0.8163, 0.7035], ["O", 0.6812, 0.1494, 0.5265], ["O", 0.8923, 0.8672, 0.8057], ["Sc", 0.5337, 0.2184, 0.5995], ["O", 0.8739, 0.4338, 0.0032], ["O", 0.9926, 0.6522, 0.0302], ["O", 0.6461, 0.3376, 0.0331], ["O", 0.6385, 0.6998, 0.494], ["Sc", 0.9386, 0.9078, 0.6366], ["O", 0.8221, 0.828, 0.5504], ["O", 0.8861, 0.3497, 0.7345], ["O", 0.4782, 0.8558, 0.5672], ["Sc", 0.4518, 0.9193, 0.061], ["Sc", 0.6875, 0.0096, 0.1418], ["Ba", 0.5008, 0.1931, 0.9191], ["O", 0.7978, 0.9383, 0.2535], ["O", 0.4353, 0.5767, 0.4437], ["O", 0.7859, 0.324, 0.2592], ["Sc", 0.9543, 0.9614, 0.3084], ["O", 0.9728, 0.2158, 0.5685], ["O", 0.8987, 0.1975, 0.0307], ["Sc", 0.9029, 0.012, 0.8842]]}, "structure_after_r2scan": {"lattice_angstrom": [[12.082, 0.227, 0.003], [0.227, 11.708, -0.05], [0.003, -0.05, 11.465]], "sites_fractional": [["Sc", 0.2727, 0.3993, 0.6773], ["O", 0.1882, 0.5087, 0.1519], ["O", 0.8832, 0.0828, 0.7249], ["Sc", 0.0499, 0.1397, 0.0709], ["Sc", 0.5721, 0.6914, 0.0561], ["Sc", 0.0339, 0.498, 0.0607], ["O", 0.1525, 0.2731, 0.0692], ["Sc", 0.6147, 0.5763, 0.3718], ["Sc", 0.5566, 0.4356, 0.1324], ["O", 0.4183, 0.9844, 0.3105], ["Ba", 0.9198, 0.6545, 0.8184], ["O", 0.5911, 0.6052, 0.2052], ["Sc", 0.2532, 0.013, 0.2349], ["Sc", 0.1106, 0.8126, 0.4339], ["Sc", 0.1135, 0.5992, 0.5808], ["Sc", 0.4255, 0.393, 0.4178], ["Sc", 0.9614, 0.393, 0.5766], ["Sc", 0.868, 0.4258, 0.3395], ["Sc", 0.6747, 0.2572, 0.3769], ["O", 0.2819, 0.9596, 0.0735], ["O", 0.1263, 0.4295, 0.5956], ["O", 0.0458, 0.1933, 0.8703], ["O", 0.7555, 0.9971, 0.9803], ["Sc", 0.2124, 0.9722, 0.9096], ["O", 0.2693, 0.4014, 0.3452], ["O", 0.6409, 0.2796, 0.7138], ["Ba", 0.3355, 0.6037, 0.8972], ["O", 0.1872, 0.7952, 0.875], ["O", 0.9493, 0.5684, 0.5769], ["O", 0.2646, 0.5849, 0.6717], ["O", 0.052, 0.99, 0.9838], ["O", 0.0181, 0.3831, 0.4004], ["O", 0.7439, 0.6294, 0.6788], ["O", 0.3234, 0.9279, 0.7632], ["Sc", 0.7936, 0.3006, 0.0846], ["O", 0.5268, 0.9073, 0.9072], ["O", 0.0748, 0.4292, 0.8929], ["O", 0.6083, 0.855, 0.1344], ["O", 0.2797, 0.1261, 0.8845], ["Sc", 0.3522, 0.9147, 0.4629], ["O", 0.43, 0.3334, 0.145], ["Sc", 0.4879, 0.9322, 0.7383], ["O", 0.0088, 0.8139, 0.2896], ["Sc", 0.0423, 0.1439, 0.7034], ["Sc", 0.3861, 0.6656, 0.5851], ["Sc", 0.2937, 0.0915, 0.6991], ["O", 0.9691, 0.5103, 0.2241], ["Sc", 0.8144, 0.6616, 0.5234], ["O", 0.5212, 0.5368, 0.9957], ["Ba", 0.6618, 0.9401, 0.4399], ["O", 0.41, 0.3552, 0.5878], ["O", 0.4112, 0.7465, 0.074], ["Ba", 0.6563, 0.4786, 0.8178], ["O", 0.515, 0.074, 0.0985], ["O", 0.6482, 0.8796, 0.7164], ["Sc", 0.6133, 0.7301, 0.6453], ["O", 0.4983, 0.2316, 0.4171], ["O", 0.4643, 0.1016, 0.7018], ["O", 0.49, 0.6458, 0.7177], ["O", 0.1955, 0.2357, 0.6939], ["O", 0.2962, 0.1757, 0.2513], ["O", 0.7981, 0.3493, 0.4904], ["Sc", 0.1928, 0.2806, 0.89], ["O", 0.709, 0.7082, 0.9501], ["O", 0.2604, 0.7868, 0.5445], ["O", 0.2837, 0.05, 0.5297], ["O", 0.643, 0.122, 0.2743], ["O", 0.7853, 0.5754, 0.3672], ["Sc", 0.4705, 0.1406, 0.259], ["Sc", 0.945, 0.3338, 0.8809], ["Sc", 0.1117, 0.4951, 0.318], ["Sc", 0.2724, 0.3338, 0.1776], ["O", 0.0523, 0.769, 0.6297], ["O", 0.3171, 0.3802, 0.8444], ["Ba", 0.8347, 0.7099, 0.1847], ["Sc", 0.7018, 0.8647, 0.883], ["O", 0.0777, 0.0619, 0.2302], ["Ba", 0.1207, 0.7953, 0.0943], ["O", 0.1188, 0.9917, 0.7278], ["Ba", 0.3383, 0.6579, 0.2607], ["O", 0.2356, 0.8648, 0.3289], ["O", 0.1393, 0.634, 0.412], ["O", 0.5806, 0.4111, 0.3301], ["Ba", 0.1551, 0.2117, 0.4406], ["Sc", 0.7923, 0.2287, 0.6311], ["O", 0.0171, 0.9596, 0.48], ["Sc", 0.1903, 0.8333, 0.7077], ["O", 0.683, 0.1512, 0.5241], ["O", 0.875, 0.8711, 0.8143], ["Sc", 0.5347, 0.2192, 0.6014], ["O", 0.8749, 0.425, 0.0101], ["O", 0.9901, 0.6539, 0.0269], ["O", 0.6452, 0.3325, 0.0271], ["O", 0.6457, 0.7097, 0.4766], ["Sc", 0.9338, 0.9076, 0.6371], ["O", 0.8337, 0.8298, 0.5354], ["O", 0.8712, 0.3615, 0.7321], ["O", 0.471, 0.8415, 0.5722], ["Sc", 0.4568, 0.9161, 0.0663], ["Sc", 0.6834, 0.0043, 0.1426], ["Ba", 0.4918, 0.2089, 0.9234], ["O", 0.8064, 0.9465, 0.2536], ["O", 0.4438, 0.5745, 0.4415], ["O", 0.789, 0.3092, 0.2521], ["Sc", 0.9563, 0.9708, 0.3157], ["O", 0.974, 0.2193, 0.5695], ["O", 0.8942, 0.1784, 0.0215], ["Sc", 0.8992, 0.0228, 0.8953]]}, "run_times": ["r²SCAN and HSE06 on the channel's crystal in our DFT code (8 atoms): 59 s on 16 vCPUs (AMD EPYC).", "melt and quench of the insulator on the channel with PET-MAD, 10 runs (280 atoms): 749 to 1,735 s each on 16 vCPUs (AMD EPYC, Intel Xeon).", "r²SCAN relaxation of the stack in our DFT code, 10 runs (280 atoms): 552 to 1,532 s each on 16 vCPUs (AMD EPYC, Intel Xeon).", "melt, quench and vibrations of the glass with PET-MAD, on its energy's gradient, 6 runs (108 atoms): 1,756 to 2,033 s each on 4 vCPUs (Intel Xeon).", "r²SCAN relaxation of the glass in our DFT code, 6 runs (108 atoms): 149 to 285 s each on 16 vCPUs (AMD EPYC, Intel Xeon).", "levels of the glass in our DFT code, once with HSE06 and twice with dielectric-dependent PBE0, 6 runs (108 atoms): 293 to 520 s each on 16 vCPUs (AMD EPYC, Intel Xeon)."]}